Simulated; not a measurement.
{"formula": "MoC", "space_group": "P6_3/mmc", "property": "the elastic constants, and the bulk, shear and Young's moduli", "method": {"name": "small strains, starting from the crystal as relaxed in optB86b-vdW", "program": "VASP 6.6.1", "run_in": "optB86b-vdW", "as_run": ["VASP strained the relaxed crystal, in optB86b-vdW."], "in_general": "The cell is strained slightly along each independent direction, its atoms are relaxed, and the elastic constants are read from the stresses, in the ground state's own method and magnetic order. The moduli are Hill's means for a dense polycrystal at 0 K. They say how a perfect crystal gives at first, and nothing of when it yields or breaks. Our DFT code, VASP or ABINIT gives the forces and stresses, and our own scripts fit the constants to them. Outside our DFT code they also relax the atoms, and they correct VASP's stress for its cutoff."}, "notes": ["VASP strained the relaxed crystal, in optB86b-vdW."], "values": {"bulk_modulus_in_GPa": 344, "shear_modulus_in_GPa": 141, "Young's_modulus_in_GPa": 372}, "structure": {"cell": {"a": 3.004, "c": 10.677}, "sites": [["Mo", "4f", "1/3", "2/3", 0.6201], ["C", "2a", 0, 0, 0], ["C", "2c", "1/3", "2/3", 0.25]], "relaxed_in": "optB86b-vdW", "starting_structure": "a calculated one from the Materials Project"}, "notes_on_the_results": {"notes": ["Elastic constants in GPa (atoms relaxed under strains of about 2%, x along a and y in the plane of a and b): C₁₁ = 521, C₁₂ = 165, C₁₃ = 318, C₃₃ = 483, C₄₄ = 173.", "A polycrystal, by Hill's mean: bulk modulus 344 GPa, shear modulus 141 GPa, Young's modulus 372 GPa, Poisson's ratio 0.32."]}, "run_times": {"this_calculation": ["The learned potential PET-OMat, finite-difference Hessian to precondition DFT's relaxation, 4 runs (8 atoms): 10 to 11 s each on 4 vCPUs (AMD EPYC), summing to 41 s.", "VASP, optB86b-vdW relaxation in a fixed cell for the elastic constants, 4 runs (8 atoms, 3,388 k-points): from 3.5 min (3 steps) to 43 min (4 steps) on 16 vCPUs (AMD EPYC), summing to 75 min.", "Together these used 20 vCPU-hours."]}}